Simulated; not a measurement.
{"title": "On α-AlF₃(01-12) with one added AlF₃ unit, one Al atom takes 2 CH₃CN", "sort": "ligand addition", "process": "A model of a step in thermal atomic layer etching. Materials and reagents are varied systematically, so this pair needn't be a known or workable etch.", "surface": "α-AlF₃(01-12) with one added AlF₃ unit. The reacting atom is the added Al. It starts with 5 F as neighbours, of which 1 F is terminal.", "notation": "Each energy is that of its equation's right side less the left, so it's negative where energy is released. What isn't in square brackets is a gas.", "series": [{"series": "On fluorides and fluorinated surfaces, a metal atom takes 2 CH₃CN", "what_changes": "the surface", "here": "α-AlF₃(01-12) with one added AlF₃ unit"}, {"series": "On surfaces of AlF₃, a metal atom takes 2 CH₃CN", "what_changes": "the face or the site", "here": "α-AlF₃(01-12) with one added AlF₃ unit"}, {"series": "On α-AlF₃(01-12) with one added AlF₃ unit, one Al atom takes 2 of a neutral base", "what_changes": "the ligand", "here": "CH₃CN"}, {"series": "On α-AlF₃(01-12) with one added AlF₃ unit, one Al atom takes one CH₃CN after another", "what_changes": "their number", "here": 2}], "method": {"slab": "The slab was cut from the crystal, at r²SCAN+rVV10's lattice, as a stoichiometric and nonpolar one whose ending the learned potential PET-MAD chose. Both its sides were relaxed in r²SCAN+rVV10 before its lowest atoms were held. One formula unit was then put on top, in the lowest place that the potential found, as a model of a rough surface. For this record DFT relaxed all but the 56 held atoms of the slab's 196 (Al₄₉F₁₄₇), in a periodic cell of 13.87 by 13.87 Å at 88° (1.92 nm²) that is 32.5 Å high.", "dft": "Plane-wave PAW DFT in our DFT code, with a cutoff of 570 eV (around which the plane waves fade out), the Γ point alone, Gaussian smearing of 0.02 eV and a dipole correction. Each gas is one molecule in a box, at the same cutoff. Structures were converged on r²SCAN+rVV10's own forces, to 0.03 eV/Å unless a doubt says otherwise, by our optimiser, in which a learned potential only chooses the next point. Each energy is then a single point with a search for lower electronic states, magnetic ones included. The values in HSE06-D3(BJ), rev-vdW-DF2, RPBE and ωB97M-V are such single points on r²SCAN+rVV10's structures, and not those methods' own minima or saddles. RPBE has no dispersion term, so can put a state that dispersion binds, as it does a large adsorbed molecule, far too high.", "search": "Each changed surface was searched with the potential PET-MAD-S 1.6, learned from r²SCAN without spin, with D3(BJ) added, in 192 to 480 relaxations from random starts, short hot dynamics, ligands placed anew and hops of anions. Only forms in which every ligand is whole and bonded to the reacting atom, and no other metal atom has moved by over 1.6 Å, were counted. Those counts include a deeper search, from new starts and with more moves of anions, for the surface with 2 CH₃CN on its Al atom and the surface without its Al atom and 3 F. The vacancy was also searched without the limit on moves, which gained 0.1 eV at most. More starts were then made from these states' forms and their relatives' (with other ligands, or more or fewer, on this slab or a like one), and most were first relaxed and ranked with a second learned potential. Such a start led DFT to the given form of [the surface with 1 CH₃CN on its Al atom]. This record's counts and times leave out that ranking, and the starts that weren't kept. Molecules' shapes and spins were searched with the learned potential OrbMol-v2. DFT relaxed the lowest one or few of each, and its own lowest is given. A lower form may exist.", "crystal": "The bulk crystal is AlF₃ in the space group R-3c, relaxed in r²SCAN+rVV10, with a 5×5×5 mesh of k-points."}, "known_errors": ["This sort of step hasn't been checked against measurements on surfaces.", "A search with twice the effort and another seed led DFT to a form of one of the changed surfaces over 0.1 eV lower in 11 of 46 repeated cases (by up to 1.33 eV). Those repeats were made without any deeper search. On halides, slabs with 1.5 to 2.1 times the atoms changed 12 cases' energies by 0.076 eV on average (2.1% of their mean size), and by at most 0.22. VASP, on the same structures and where it found the same total moments, changed 26 cases' energies by 0.035 eV on average (1.3% of their mean size), and by at most 0.18. A finer k-mesh changed 24 cases' energies by 0.007 eV on average (0.2% of their mean size), and by at most 0.08.", "With two or more ligands on the atom, one search alone can miss a far lower form. ", "Molecules and crystals passed our check of the changes between like cases, against measured or tabulated enthalpies, which include the vibrations that these energies lack. r²SCAN+rVV10's mean errors, with their shares of the enthalpies' mean size, were 0.17 eV (5%) for 19 sublimations of halides, 0.10 eV (9%) for 13 gaseous dimers and adducts, 0.31 eV (33%) for 9 gas reactions that each exchange two to four F for Cl (half of it from InF₃ alone) and 0.33 eV (35%) for 4 reactions that form gaseous acetylacetonates. In the first two groups its values mostly lie above the enthalpies. On r²SCAN+rVV10's structures the four shares were 4, 8, 50 and 52% in HSE06-D3(BJ); 11, 10, 39 and 46% in rev-vdW-DF2; 43, 42, 41 and 53% in RPBE; 4, 5, 35 and 24% in ωB97M-V.", "Energies are electronic ones, extrapolated to no smearing, with no zero-point, thermal or entropy terms and no spin–orbit coupling. They hold for this slab and coverage, and the slab's size wasn't varied for this case.", "These are differences between minima. No barrier was calculated, nor any decomposition of the ligands, and each gas is the one written molecule, though some would condense or form larger ones."], "values": [{"quantity": "energy to take up the last ligand", "definition": "[the surface with 1 CH₃CN on its Al atom] + CH₃CN → [the surface with 2 CH₃CN on its Al atom]", "eV": {"r²SCAN+rVV10": -1.36, "HSE06-D3(BJ)": -1.31, "rev-vdW-DF2": -1.24, "RPBE": -0.79, "ωB97M-V": -1.29}, "agreement": "The 4 methods with dispersion agree on the sign, and span 0.12 eV, or 9% of r²SCAN+rVV10's value. RPBE, without dispersion, has the same sign as r²SCAN+rVV10."}, {"quantity": "energy for the atom to leave with its ligands", "definition": "[the surface with 2 CH₃CN on its Al atom] → [the surface without its Al atom and 3 F] + AlF₃(CH₃CN)₂", "eV": {"r²SCAN+rVV10": 4.06, "HSE06-D3(BJ)": 3.74, "rev-vdW-DF2": 3.5, "RPBE": 1.92, "ωB97M-V": 3.89}, "agreement": "The 4 methods with dispersion agree on the sign, and span 0.56 eV, or 14% of r²SCAN+rVV10's value. RPBE, without dispersion, has the same sign as r²SCAN+rVV10."}, {"quantity": "energy for the atom to leave as its plain halide", "definition": "[the starting surface] → [the surface without its Al atom and 3 F] + AlF₃", "eV": {"r²SCAN+rVV10": 3.51, "HSE06-D3(BJ)": 3.19, "rev-vdW-DF2": 2.85, "RPBE": 1.82, "ωB97M-V": 3.32}, "agreement": "The 4 methods with dispersion agree on the sign, and span 0.66 eV, or 19% of r²SCAN+rVV10's value. RPBE, without dispersion, has the same sign as r²SCAN+rVV10."}, {"quantity": "energy of the whole removal from this site", "definition": "[the starting surface] + 2 CH₃CN → [the surface without its Al atom and 3 F] + AlF₃(CH₃CN)₂", "eV": {"r²SCAN+rVV10": 1.55, "HSE06-D3(BJ)": 1.35, "rev-vdW-DF2": 1.13, "RPBE": 0.5, "ωB97M-V": 1.5}, "agreement": "The 4 methods with dispersion agree on the sign, and span 0.42 eV, or 27% of r²SCAN+rVV10's value. RPBE, without dispersion, has the same sign as r²SCAN+rVV10."}, {"quantity": "energy of the whole removal from the bulk crystal", "definition": "[one Al atom's share of the bulk crystal] + 2 CH₃CN → AlF₃(CH₃CN)₂", "eV": {"r²SCAN+rVV10": 1.47, "HSE06-D3(BJ)": 1.3, "rev-vdW-DF2": 1.1, "RPBE": 0.49, "ωB97M-V": 1.43}, "agreement": "The 4 methods with dispersion agree on the sign, and span 0.37 eV, or 25% of r²SCAN+rVV10's value. RPBE, without dispersion, has the same sign as r²SCAN+rVV10."}], "notes": ["In the search for the surface with 1 CH₃CN on its Al atom, the learned potential met a form 0.75 eV below the given one, in which a ligand was no longer bonded to the reacting atom, and which DFT didn't calculate. That form was passed over, so the state may be metastable.", "In the search for the surface with 2 CH₃CN on its Al atom, the learned potential met a form 0.95 eV below its own lowest, in which a ligand was no longer bonded to the reacting atom, and which DFT didn't calculate. That form was passed over, so the state may be metastable."], "states": {"about": "All of these are r²SCAN+rVV10's, unless a key names another method. An atom's number is its place in the cell, and a bonded neighbour is any atom within about 1.3 times the sum of the covalent radii. A slab's gap and edges are those of the whole thin slab at its k-points, surface states and underside included, so they aren't the material's own. Where a molecule has no bound empty level, its LUMO is a state of its box. The dipole is the whole cell's, and is positive where its positive end is on top. Numbers differ from state to state. Positions are those of the reacting atom, its ligands and their bonded neighbours, or of the atoms around a vacancy, with the vacuum along +z.", "each": [{"state": "the starting surface", "formula": "Al₄₉F₁₄₇", "bonded_neighbours_Å": {"Al193": "F195 1.63, F181 1.83, F196 1.84, F194 1.84, F183 1.85"}, "bonds_that_tie_it_to_the_surface_Å": {"Al193": [1.83, 1.84, 1.84, 1.85]}, "bader_charges_e": {"Al193": 2.64}, "gap_eV": {"r²SCAN+rVV10": 6.67, "HSE06-D3(BJ)": 8.11}, "band_edges_from_the_vacuum_eV": {"r²SCAN+rVV10": {"highest_filled": -9.94, "lowest_empty": -3.27}, "HSE06-D3(BJ)": {"highest_filled": -11.13, "lowest_empty": -3.02}}, "dipole_e_Å": 0.18, "positions_Å": "F181 3.50 0.83 16.38; F183 1.04 3.36 16.57; Al193 2.30 2.06 16.99; F194 1.07 0.82 16.41; F195 2.34 2.02 18.61; F196 3.59 3.25 16.41"}, {"state": "the surface with 1 CH₃CN on its Al atom", "formula": "Al₄₉C₂H₃NF₁₄₇", "other_starts_relaxed_by_dft_lie_higher_by_eV": [0.34, 0.34, 0.39, 0.39], "bonded_neighbours_Å": {"Al193": "F195 1.62, F196 1.72, F181 1.73, N197 1.85"}, "bonds_that_tie_it_to_the_surface_Å": {"Al193": [1.72, 1.73]}, "ligands'_bonds_to_metal_atoms_Å": ["CH₃CN: N197–Al193 1.85"], "rise_from_its_starting_place_Å": 0.57, "bader_charges_e": {"Al193": 2.62, "N197": -1.6, "sum over the ligands": 0.06}, "gap_eV": {"r²SCAN+rVV10": 6.0, "HSE06-D3(BJ)": 7.61}, "dipole_e_Å": 1.27}, {"state": "the surface with 2 CH₃CN on its Al atom", "formula": "Al₄₉C₄H₆N₂F₁₄₇", "other_starts_relaxed_by_dft_lie_higher_by_eV": [0.02, 0.22], "bonded_neighbours_Å": {"Al193": "F152 1.65, F196 1.76, F146 1.83, N197 1.89, N203 2.00"}, "bonds_that_tie_it_to_the_surface_Å": {"Al193": [1.76, 1.83]}, "ligands'_bonds_to_metal_atoms_Å": ["CH₃CN: N197–Al193 1.89", "CH₃CN: N203–Al193 2.00"], "rise_from_its_starting_place_Å": 0.68, "bader_charges_e": {"Al193": 2.63, "N197": -1.57, "N203": -1.49, "sum over the ligands": 0.09}, "gap_eV": {"r²SCAN+rVV10": 6.15, "HSE06-D3(BJ)": 7.72}, "band_edges_from_the_vacuum_eV": {"r²SCAN+rVV10": {"highest_filled": -8.23, "lowest_empty": -2.08}, "HSE06-D3(BJ)": {"highest_filled": -9.39, "lowest_empty": -1.66}}, "dipole_e_Å": 1.9, "positions_Å": "F146 3.71 0.96 16.41; F152 5.21 1.36 18.46; Al193 4.07 2.24 17.67; F196 4.44 3.33 16.33; N197 2.24 2.17 18.16; C198 1.11 1.99 18.23; C199 -0.30 1.79 18.36; H200 -0.79 2.49 17.69; H201 -0.60 1.98 19.39; H202 -0.53 0.77 18.06; N203 4.40 3.90 18.73; C204 4.92 4.93 18.79; C205 5.58 6.20 18.81; H206 5.04 6.88 18.14; H207 6.60 6.05 18.45; H208 5.60 6.61 19.82"}, {"state": "CH₃CN", "formula": "C₂H₃N", "bader_charges_e": {"N1": -1.26}}, {"state": "the surface without its Al atom and 3 F", "formula": "Al₄₈F₁₄₄", "bonded_neighbours_Å": {"F180": "Al35 1.66", "F192": "Al45 1.66", "Al45": "F192 1.66, F173 1.84, F169 1.84, F182 1.85, F174 1.86, F168 1.90", "Al34": "F150 1.73, F173 1.76, F149 1.76, F148 1.76, F152 1.76", "Al47": "F146 1.73, F65 1.75, F169 1.76, F145 1.76, F175 1.76", "F182": "Al16 1.76, Al45 1.85", "Al16": "F101 1.73, F102 1.75, F100 1.76, F182 1.76, F103 1.76"}, "gap_eV": {"r²SCAN+rVV10": 6.76, "HSE06-D3(BJ)": 8.2}, "dipole_e_Å": 0.0, "positions_Å": "Al16 -2.95 3.88 14.53; Al34 3.98 3.88 14.53; Al45 0.55 3.86 14.92; Al47 0.38 0.41 14.53; F180 3.59 0.81 16.50; F182 -1.21 4.09 14.41; F192 0.24 4.27 16.49"}, {"state": "AlF₃(CH₃CN)₂", "formula": "AlC₄H₆N₂F₃", "bonded_neighbours_Å": {"Al1": "F3 1.67, F4 1.67, F2 1.67, N5 2.08, N11 2.08"}, "bader_charges_e": {"Al1": 2.62, "F2": -0.89, "F3": -0.89, "F4": -0.89, "N5": -1.38, "N11": -1.37}, "homo_lumo_gap_eV": {"r²SCAN+rVV10": 6.74, "HSE06-D3(BJ)": 8.03}, "positions_Å": "Al1 11.02 7.93 9.16; F2 10.84 8.98 10.45; F3 12.30 8.12 8.09; F4 9.93 6.68 8.93; N5 12.19 6.68 10.33; C6 12.83 5.99 10.99; C7 13.63 5.12 11.81; H8 14.59 4.94 11.33; H9 13.79 5.58 12.79; H10 13.12 4.16 11.95; N11 9.85 9.18 7.98; C12 9.21 9.87 7.33; C13 8.40 10.74 6.52; H14 8.58 10.54 5.46; H15 8.65 11.78 6.73; H16 7.34 10.58 6.74"}, {"state": "AlF₃", "formula": "AlF₃", "bonded_neighbours_Å": {"Al1": "F4 1.63, F3 1.63, F2 1.63"}, "bader_charges_e": {"Al1": 2.6, "F4": -0.87}}]}, "run_times": ["r²SCAN+rVV10 relaxation in our DFT code, with the learned potential PET-MAD choosing the steps, 11 runs (192 to 208 atoms): 95 to 580 s each on 16 vCPUs (AMD EPYC, Intel Xeon, Intel Xeon 6975P-C).", "r²SCAN+rVV10 single point in our DFT code, with a search for lower electronic states, 11 runs (192 to 208 atoms): 101 to 308 s each on 16 vCPUs (AMD EPYC, AMD EPYC 9755, Intel Xeon).", "search for low forms with the learned potential PET-MAD and D3(BJ), 7 runs (192 to 208 atoms): 3,277 to 7,394 s each on 16 vCPUs (AMD EPYC, Intel Xeon).", "search for low forms with the learned potential PET-MAD and D3(BJ) (196 atoms): 4,768 s on 32 vCPUs (AMD EPYC).", "rev-vdW-DF2 single point in our DFT code, with a search for lower electronic states, 5 runs (192 to 208 atoms): 75 to 194 s each on 16 vCPUs (AMD EPYC, AMD EPYC 9755).", "RPBE single point in our DFT code, with a search for lower electronic states, 5 runs (192 to 208 atoms): 63 to 156 s each on 16 vCPUs (AMD EPYC, AMD EPYC 9755, Intel Xeon).", "HSE06-D3(BJ) single point in our DFT code, with a search for lower electronic states (196 atoms): 17 s on one H200.", "ωB97M-V single point in our DFT code, with a search for lower electronic states (196 atoms): 52 s on one H200.", "HSE06-D3(BJ) single point in our DFT code, with a search for lower electronic states, 2 runs (202 to 208 atoms): 22 to 23 s each on one H100.", "ωB97M-V single point in our DFT code, with a search for lower electronic states, 2 runs (202 to 208 atoms): 61 to 89 s each on one H100.", "search for a molecule's low forms with the learned potential OrbMol-v2, 3 runs (4 to 16 atoms): 13 to 70 s each on 8 vCPUs (AMD EPYC).", "r²SCAN+rVV10 relaxation of a molecule in our DFT code, with the learned potential OrbMol-v2 choosing the steps, 3 runs (4 to 16 atoms): 13 to 71 s each on 16 vCPUs (AMD EPYC).", "r²SCAN+rVV10 single point of a molecule in our DFT code, with a search for lower electronic states, 2 runs (4 to 6 atoms): 29 to 62 s each on 8 vCPUs (AMD EPYC, Intel Xeon).", "rev-vdW-DF2 single point of a molecule in our DFT code, with a search for lower electronic states, 2 runs (4 to 6 atoms): 18 to 24 s each on 8 vCPUs (AMD EPYC).", "RPBE single point of a molecule in our DFT code, with a search for lower electronic states, 2 runs (4 to 6 atoms): 10 to 12 s each on 8 vCPUs (AMD EPYC).", "HSE06-D3(BJ) single point of a molecule in our DFT code, with a search for lower electronic states, 2 runs (4 to 6 atoms): 20 to 26 s each on 8 vCPUs (AMD EPYC).", "a run of our DFT code that needed more memory (6 atoms): 226 s on 8 vCPUs (Intel Xeon).", "ωB97M-V single point of a molecule in our DFT code, with a search for lower electronic states, 2 runs (6 to 16 atoms): 77 to 245 s each on 16 vCPUs (AMD EPYC).", "HSE06-D3(BJ) single point in our DFT code, with a search for lower electronic states, 2 runs (192 atoms): 418 to 428 s each on 16 vCPUs (AMD EPYC).", "ωB97M-V single point in our DFT code, with a search for lower electronic states, 2 runs (192 atoms): 1,727 to 2,219 s each on 16 vCPUs (AMD EPYC).", "r²SCAN+rVV10 single point of a molecule in our DFT code, with a search for lower electronic states (16 atoms): 30 s on 16 vCPUs (AMD EPYC).", "rev-vdW-DF2 single point of a molecule in our DFT code, with a search for lower electronic states (16 atoms): 45 s on 16 vCPUs (Intel Xeon).", "RPBE single point of a molecule in our DFT code, with a search for lower electronic states (16 atoms): 34 s on 16 vCPUs (AMD EPYC).", "HSE06-D3(BJ) single point of a molecule in our DFT code, with a search for lower electronic states (16 atoms): 72 s on 16 vCPUs (Intel Xeon).", "ωB97M-V single point of a molecule in our DFT code, with a search for lower electronic states (4 atoms): 63 s on 8 vCPUs (AMD EPYC).", "r²SCAN+rVV10 single point of the bulk crystal in our DFT code, with a search for lower electronic states (8 atoms): 4 s on 16 vCPUs (AMD EPYC).", "rev-vdW-DF2 single point of the bulk crystal in our DFT code, with a search for lower electronic states (8 atoms): 4 s on 16 vCPUs (AMD EPYC).", "RPBE single point of the bulk crystal in our DFT code, with a search for lower electronic states (8 atoms): 3 s on 16 vCPUs (AMD EPYC).", "HSE06-D3(BJ) single point of the bulk crystal in our DFT code, with a search for lower electronic states (8 atoms): 42 s on 16 vCPUs (AMD EPYC).", "ωB97M-V single point of the bulk crystal in our DFT code, with a search for lower electronic states (8 atoms): 23 s on one H200."]}